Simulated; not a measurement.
{"formula": "LaPt2Ge", "space_group": "Pnma", "property": "Bader charges", "method": {"name": "r²SCAN, with Bader's analysis of the density", "program": "our DFT code", "known_error": "In our tests on over 100 crystals, our DFT code's and VASP's mean charges of an element differed by 0.01 e in the median, and by about 0.3 e at most, in perchlorates, where our DFT code's match a calculation with all the electrons."}, "notes": ["A Bader charge is not an oxidation state: in a salt it's usually smaller, and in an alloy it also counts how the atoms share the space.", "Our own script averages the atoms' charges, and gives any maximum of the density on a bond between two like atoms of a non-metal or metalloid to those atoms.", "Electrons between the atoms, as in an electride, count as an atom's unless the density has a maximum there.", "The values leave out spin–orbit coupling."], "caution": "The crystal's structure or ground state is in some doubt; see the notes after the results.", "values": {"mean_charges_e": {"La": 1.64, "Pt": -0.94, "Ge": 0.23}, "mean_basin_volumes_Å3": {"La": 20.0, "Pt": 22.3, "Ge": 15.2}}, "structure": {"cell": {"a": 7.679, "b": 6.952, "c": 5.987}, "sites": [["La", "4c", 0.0259, 0.25, 0.1531], ["Pt", "8d", 0.1795, 0.0514, 0.5806], ["Ge", "4c", 0.3719, 0.25, 0.85]], "relaxed_in": "r²SCAN", "starting_structure": "a calculated one from the Alexandria database"}, "ground_state": {"method": "r²SCAN", "program": "our DFT code", "energy_above_hull_meV_per_atom": 37, "magnetic_order": "none"}, "notes_on_the_results": {"notes": ["The remaining notes are on the crystal's structure and ground state.", "Another structure of this formula, one built by analogy with a form of LaRh₂Ge, in space group Cmcm, lies 25 meV per atom below the crystal."]}, "run_times": {"this_property": ["Our DFT code, r²SCAN single point with Bader charges (16 atoms, 300 k-points): 24 s on 16 vCPUs (Intel Xeon)."]}}